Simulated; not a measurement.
{"formula": "C11H18O3S2", "space_group": "P2_1", "property": "relaxed structure and formation energy", "method": {"name": "r²SCAN+rVV10", "program": "dft", "known_error": "On molecular and organic crystals with hydrogen in our tests, none with a Hubbard U, it put 14 formation energies 0.1 eV per atom below their measured enthalpies, and made volumes 5% too small, on average. Its competing phases and elements may have used any of our builds. Put on one zero, their energies agreed within 0.13 meV per atom in nine of ten, but about one magnetic run in fifty ended in another state."}, "notes": ["The hull is built from a list of measured and predicted phases of these elements, in the same method. Most of those were relaxed by a learned potential and then loosely by DFT, which in a few left the potential's cell as it was.", "The formation energy leaves out zero-point energy, which matters with so much hydrogen.", "The cohesive energy is relative to free atoms, and not to free molecules.", "An organic compound can lie far above the hull and still keep, since its bonds change only over high barriers.", "The groups are judged by their atoms' distances, and leave out bonds to metals.", "A label such as C1 counts that element's sites, in the structure's order.", "The formation energy is relative to graphite, H₂ molecules, O₂ molecules and orthorhombic S₈.", "Our list of phases has no other structure of this formula, so none was compared.", "In a crystal of molecules, the gap in r²SCAN+rVV10 was typically 35 to 45% narrower than by G₀W₀ in our tests."], "values": {"formation_energy_eV_per_atom": -0.239, "energy_above_hull_meV_per_atom": 157, "cohesive_energy_eV_per_atom": 4.4, "band_gap_eV": 4.1, "gap_is_direct": true, "least_direct_gap_eV": 4.1, "density_g_per_cm3": 1.47, "volume_Å3_per_atom": 8.75, "magnetic_order": "none", "covalent_groups_of_non_metals_per_formula_unit": {"C11H18O3S2": 1}, "dimensions_of_bonding": 0, "is_polar": true, "nearest_neighbours_Å": {"C–H": 1.09, "C–O": 1.42, "C–S": 1.81}, "neighbours": {"C1 and C3": "2 H at 1.09 Å (107 to 108° apart), 1 C at 1.52 Å and 1 S at 1.81 to 1.82 Å (C–C–S 113 to 115°)", "C2": "2 H at 1.09 and 1.10 Å (107° apart) and 2 C at 1.52 Å (C–C–C 113°)", "C4": "1 H at 1.09 Å, 1 C at 1.51 Å and 2 S at 1.82 Å", "C5 and C7": "3 H at 1.09 Å and 1 C at 1.51 to 1.52 Å", "C6": "2 H at 1.09 and 1.10 Å (110° apart), 1 O at 1.43 Å and 1 C at 1.52 Å (O–C–C 105°)", "C8": "2 O at 1.42 and 1.43 Å and 2 C at 1.51 and 1.52 Å", "C9, C10 and C11": "1 H at 1.09 to 1.10 Å, 1 O at 1.42 to 1.43 Å and 2 C at 1.51 to 1.55 Å", "H1, H2, H3, H4, H5, H6, H7, H8, H9, H10, H11, H12, H13, H14, H15, H16, H17 and H18": "1 C at 1.09 to 1.10 Å", "O1, O2 and O3": "2 C at 1.42 to 1.43 Å (105 to 107° apart)", "S1 and S2": "2 C at 1.81 to 1.82 Å (98 to 99° apart)"}, "lowest_mixture_of_other_formulas": [{"formula": "CH4", "space_group": "I-43m", "share_of_atoms": 0.441, "formation_energy_eV_per_atom": -0.258, "structure_is_from": "the Materials Project"}, {"formula": "H2O", "space_group": "R-3", "share_of_atoms": 0.265, "formation_energy_eV_per_atom": -1.067, "structure_is_from": "the Materials Project"}, {"formula": "C", "share_of_atoms": 0.235}, {"formula": "S", "share_of_atoms": 0.059}], "energy_above_that_mixture_meV_per_atom": 157}, "structure": {"cell": {"a": 6.392, "b": 9.475, "c": 9.966, "beta": 99.81}, "sites": [["C", "2a", -0.0063, 0.0143, 0.2505], ["C", "2a", 0.1546, 0.3895, 0.7846], ["C", "2a", 0.1931, 0.3088, 0.6592], ["C", "2a", 0.2078, 0.8768, 0.4743], ["C", "2a", 0.2047, 1, 0.9369], ["C", "2a", 0.2841, 0.4089, 0.3058], ["C", "2a", 0.318, 0.7487, 0.9913], ["C", "2a", 0.3223, 0.8736, 0.8959], ["C", "2a", 0.3933, 0.3247, 0.2081], ["C", "2a", 0.3991, 0.7717, 0.7018], ["C", "2a", 0.4152, 0.8318, 0.561], ["H", "2a", 0.0069, 0.0753, 0.1597], ["H", "2a", 0.0649, 0.5858, 0.6784], ["H", "2a", 0.0405, 0.9719, 0.9414], ["H", "2a", 0.0932, 0.3189, 0.8557], ["H", "2a", 0.1238, 0.9492, 0.5321], ["H", "2a", 0.1542, 0.72, 0.9966], ["H", "2a", 0.1701, 0.3416, 0.3469], ["H", "2a", 0.2078, 0.0851, 0.8638], ["H", "2a", 0.2551, 0.3799, 0.5888], ["H", "2a", 0.2045, 0.5033, 0.2605], ["H", "2a", 0.3076, 0.4298, 0.8372], ["H", "2a", 0.3086, 0.2238, 0.6855], ["H", "2a", 0.2806, 0.0347, 0.0379], ["H", "2a", 0.2938, 0.2396, 0.1576], ["H", "2a", 0.3965, 0.6566, 0.9569], ["H", "2a", 0.3961, 0.7758, 0.0941], ["H", "2a", 0.3838, 0.6568, 0.6995], ["H", "2a", 0.4933, 0.751, 0.5071], ["O", "2a", 0.2345, 0.8365, 0.7591], ["O", "2a", 0.4506, 0.4526, 0.4122], ["O", "2a", 0.4653, 0.4144, 0.1109], ["S", "2a", 0.0427, 0.7218, 0.431], ["S", "2a", 0.2643, 0.9697, 0.3248]], "relaxed_in": "r²SCAN+rVV10", "before_relaxation": {"source": "a measured one from the Crystallography Open Database", "space_group": "P2_1", "cell": {"a": 6.572, "b": 9.679, "c": 10.288, "beta": 99.94}, "sites": [["C", "2a", 0.0063, 0, 0.2528], ["C", "2a", 0.1366, 0.3786, 0.7753], ["C", "2a", 0.1775, 0.3059, 0.6511], ["C", "2a", 0.2117, 0.8743, 0.4785], ["C", "2a", 0.2146, 0.9994, 0.9251], ["C", "2a", 0.2964, 0.4096, 0.3032], ["C", "2a", 0.3028, 0.7515, 0.9803], ["C", "2a", 0.3214, 0.8712, 0.8889], ["C", "2a", 0.3994, 0.3225, 0.2127], ["C", "2a", 0.3986, 0.7727, 0.7004], ["C", "2a", 0.4132, 0.8313, 0.5635], ["H", "2a", 0.014, 0.0393, 0.182], ["H", "2a", 0.053, 0.5653, 0.684], ["H", "2a", 0.062, 0.9533, 0.939], ["H", "2a", 0.078, 0.3193, 0.816], ["H", "2a", 0.152, 0.9363, 0.526], ["H", "2a", 0.162, 0.6983, 0.979], ["H", "2a", 0.186, 0.3653, 0.335], ["H", "2a", 0.2, 0.0833, 0.857], ["H", "2a", 0.228, 0.3493, 0.597], ["H", "2a", 0.241, 0.4913, 0.27], ["H", "2a", 0.264, 0.4113, 0.824], ["H", "2a", 0.274, 0.2273, 0.669], ["H", "2a", 0.297, 0.0343, 0.001], ["H", "2a", 0.307, 0.2483, 0.172], ["H", "2a", 0.357, 0.6623, 0.954], ["H", "2a", 0.36, 0.7793, 0.065], ["H", "2a", 0.382, 0.6783, 0.696], ["H", "2a", 0.493, 0.7653, 0.518], ["O", "2a", 0.2385, 0.8361, 0.7558], ["O", "2a", 0.4593, 0.4513, 0.4093], ["O", "2a", 0.4676, 0.4038, 0.1126], ["S", "2a", 0.0494, 0.7239, 0.4415], ["S", "2a", 0.2676, 0.9585, 0.3306]]}}, "measured": ["The calculation began from the structure of COD 4022543 (Journal of Organic Chemistry, 2003, doi:10.1021/jo0350256)."], "notes_on_the_results": {"notes": ["DFT reaches this structure both by itself and after a learned potential has taken the relaxation's first steps. No distortion of lower symmetry was looked for, except any that an order of spins or orbitals brings, so the crystal may be unstable against one.", "Its volume ends 8% smaller than in the measured structure from which it began. The calculation leaves out thermal and zero-point expansion.", "The strongest bonds, judged by their lengths, form separate C₁₁H₁₈O₃S₂ groups, and the shortest contact between those is H–H at 2.12 Å. Between atoms other than H it is C–O at 3.34 Å.", "No moments survive from a start with parallel spins.", "The band gap is direct, at the zone-boundary point k = (0.5, 0, −0.5). The valence bands are as high at the zone-boundary point k = (0.5, 0, 0), to within 0.01 eV. Here k is in the reciprocal axes of the conventional cell."]}, "run_times": {"relaxation_and_ground_state": ["The learned potential PET-MAD, first guess at the structure, which DFT may not use (68 atoms): 50 s on 4 vCPUs (AMD EPYC).", "r²SCAN+rVV10 single point, 2 runs (68 atoms, 16 k-points, spin-polarised): 17 s each on 16 vCPUs (Intel Xeon).", "r²SCAN+rVV10 relaxation, 4 runs (68 atoms): from 16 s (12 k-points, 4 steps) to 37 s (16 k-points, 11 steps) on 16 vCPUs, summing to 88 s.", "r²SCAN+rVV10 single point with band energies, 2 runs (68 atoms, 20 k-points): 22 s (bands at 22 k-points) and 25 s (bands at 75 k-points) on 16 vCPUs.", "Together these used 48 vCPU-minutes."]}}